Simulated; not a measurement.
{"formula": "La4Ir", "space_group": "I4_1/amd", "property": "magnetic moments under pressure", "method": {"name": "r²SCAN, from cells of slightly less and more volume with the shape and atoms relaxed, at 0 K", "program": "dft", "known_error": "In our tests of r²SCAN on three strongly magnetic metals, the net moment's fall with pressure was within 12% of the measured one in two of them, but three times too small in YFe₂, and in 29 crystals whose d ln m/d ln V was 1 or more, another meta-GGA found no magnetic order in half, and typically differed by a factor of two in the rest."}, "notes": ["The values leave out spin–orbit coupling."], "caution": "The crystal's structure or ground state is in some doubt; see the notes after the results.", "values": {"log_moment_slope_with_log_volume": 1.45, "hydrostatic_bulk_modulus_GPa": 35.2}, "structure": {"origin_choice": 2, "cell": {"a": 8.964, "c": 8.776}, "sites": [["La", "16h", 0, 0.0476, 0.2079], ["Ir", "4a", 0, 0.75, 0.125]], "relaxed_in": "r²SCAN", "starting_structure": "a calculated one, made by putting other elements into a structure from the Materials Project or the Crystallography Open Database and relaxing it with the learned potential PET-OMat"}, "ground_state": {"method": "r²SCAN", "program": "dft", "energy_above_hull_meV_per_atom": 0, "magnetic_order": "ferromagnetic", "kind_of_order_is_decided_in_this_method": false}, "notes_on_the_results": {"notes": ["With 2% less and more volume (steps of 0.02 in ln V), and the shape and atoms relaxed, in the same magnetic order, the pressure changes by +0.73 and −0.68 GPa, which is a bulk modulus of 35.2 GPa. Each 1% of volume changes a by 0.29% and c by 0.43%.", "The integral of the spin density's size, which is 0.17 μB per atom, changes by −3.49% when squeezed and by +2.31% when stretched, so d ln m/d ln V is 1.45. The net moment changes by −0.025 and +0.010 μB per formula unit.", "The remaining notes are on the crystal's structure and ground state.", "The magnetic order is undecided, since a rougher run with opposed spins, which are slight within the atomic spheres, ended near or below parallel spins and wasn't followed up. DFT often gives a metal weak moments that the real one lacks, so this one's may not be real."]}, "run_times": {"this_property": ["r²SCAN relaxation in a fixed cell, 5 runs (10 atoms, 256 k-points, spin-polarised): from 22 s (1 step) to 1.9 min (3 steps) on 16 vCPUs, summing to 5.6 min."]}}